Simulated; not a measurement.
{"formula": "Ni2RhTe4", "space_group": "P-1", "property": "orbital make-up of the electronic states", "method": {"name": "r²SCAN, with Löwdin's projections of the states", "program": "our DFT code", "known_error": "In our tests on 61 crystals, our DFT code and VASP agreed within 0.05 eV on a centre and 1 point on a share nine times in ten, but another choice of orbitals often changes a share by 10 to 60% of itself, and typically moves a centre by 0.1 eV, or by 0.3 for an early metal's d and 0.7 for a metal's p."}, "notes": ["Our DFT code projects the states on free atoms' orbitals, made orthogonal by Löwdin's method, and our own script averages over energy, so counts and shares are approximate.", "A shell's centre is the mean energy of the middle 80% of its filled states, over all its element's atoms, and its marks are the means around their 10% and 90% points. Its count includes its share of the bonds, so a formally empty shell has one too.", "Energies are from the Fermi level, and states are counted down to −12 eV, or −17 for Te 5s and Te 5p. A shell may have gaps between its marks, so its centre is a mean and needn't be a level. Weight in a distant band can pull a mark far out, and the centre too.", "Densities of states are of both spins, and are converged to about 5%, except beside narrow peaks and in dips. Those at the Fermi level are averaged over about 0.1 eV, so beside a steep edge they take in its tail.", "The rest of the states lies in shells that aren't named, such as most elements' outer s, or in no orbital, as between the atoms. Most metals' empty p shells aren't projected on, so their neighbours' counts and shares take in part of that weight.", "These states are calculated without spin–orbit coupling, which would split Te 5p."], "caution": "The crystal's structure or ground state is in some doubt; see the notes after the results.", "values": {"filled_shells": {"Ni 3d": {"electrons_per_atom": 8.9, "centre_eV": -2.03, "lower_mark_eV": -3.7, "upper_mark_eV": -0.9}, "Rh 4d": {"electrons_per_atom": 8.3, "centre_eV": -2.79, "lower_mark_eV": -5.0, "upper_mark_eV": -1.3}, "Te 5s": {"electrons_per_atom": 1.8, "centre_eV": -12.03, "lower_mark_eV": -13.2, "upper_mark_eV": -7.7}, "Te 5p": {"electrons_per_atom": 4.2, "centre_eV": -3.87, "lower_mark_eV": -6.1, "upper_mark_eV": -1.0}}, "states_at_the_fermi_level_per_eV_per_atom": 0.45, "mean_states_per_eV_per_atom_in_ranges_from_the_fermi_level": {"−1.5 to 0 eV": 0.83, "−0.3 to 0 eV": 0.54, "0 to 0.3 eV": 0.44, "0 to 1.5 eV": 0.49}, "shares_at_the_fermi_level_percent": {"Te 5p": 43, "Ni 3d": 38, "Rh 4d": 11, "Te 5s": 3, "the rest": 5}, "states_at_the_fermi_level_per_eV_per_atom_of_its_element": {"Ni 3d": 0.6, "Rh 4d": 0.35, "Te 5s": 0.025, "Te 5p": 0.34}}, "structure": {"cell": {"a": 4.166, "b": 6.328, "c": 6.373, "alpha": 66.85, "beta": 78.49, "gamma": 85.25}, "sites": [["Ni", "2i", 0.4011, 0.3349, 0.4318], ["Rh", "1a", 0, 0, 0], ["Te", "2i", 0.066, 0.4504, 0.7559], ["Te", "2i", 0.4198, 0.0322, 0.257]], "relaxed_in": "r²SCAN", "starting_structure": "a calculated one from the Alexandria database"}, "ground_state": {"method": "r²SCAN", "program": "our DFT code", "energy_above_hull_meV_per_atom": 25, "magnetic_order": "none"}, "notes_on_the_results": {"notes": ["Within 1.5 eV of the Fermi level the density of states, per eV and atom and averaged over about 0.1 eV, is highest (1.65) at −1.45 eV. Within 1.5 eV of the Fermi level it is lowest (0.42) at +0.10 eV.", "The remaining notes are on the crystal's structure and ground state.", "Another structure of this formula, one built by analogy with a form of Ni₂RhS₄, in space group Imma, lies 22 meV per atom below the crystal."]}, "run_times": {"this_property": ["Our DFT code, r²SCAN single point with density of states (7 atoms, 324 k-points, 2,112-point k-mesh for the density of states): 74 s on 16 vCPUs (Intel Xeon)."]}}